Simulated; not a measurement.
{"formula": "Mg2CdAs2", "space_group": "P3m1", "property": "spin–orbit splittings at the band edges", "method": {"name": "r²SCAN with spin–orbit coupling", "program": "dft", "known_error": "In our tests on 11 semiconductors with no atom heavier than tellurium, r²SCAN's split-off energies were typically 5% under the measured ones (in Carrier and Wei, arXiv:cond-mat/0403409), while its gaps are usually too narrow, and its spin splittings have had only one test against measurement (Sakano et al., arXiv:1205.3005)."}, "notes": ["The bands, and so the gap, were made self-consistent with spin–orbit coupling, with no atom moved.", "Coordinates of k are in the reciprocal axes of the conventional cell."], "values": {"r²SCAN_gap_without_the_coupling_eV": 0.88, "r²SCAN_gap_with_the_coupling_eV": 0.81, "valence_top_at": "near k = (0.03, 0, 0)", "conduction_bottom_at": "Γ", "valence_spin_splitting_meV": 36, "conduction_spin_splitting_meV": 0, "conduction_spin_splitting_coefficient_α_eV_Å": 0.29}, "structure": {"cell": {"a": 4.278, "c": 6.853}, "sites": [["Mg", "1a", 0, 0, 0], ["Mg", "1b", "1/3", "2/3", 0.3597], ["Cd", "1c", "2/3", "1/3", 0.7316], ["As", "1a", 0, 0, 0.5844], ["As", "1c", "2/3", "1/3", 0.1367]], "relaxed_in": "r²SCAN", "starting_structure": "a calculated one, made by putting other elements into a structure from the Materials Project or the Crystallography Open Database and relaxing it with the learned potential PET-OMat"}, "ground_state": {"method": "r²SCAN", "program": "dft", "energy_above_hull_meV_per_atom": 34, "magnetic_order": "none"}, "notes_on_the_results": {"notes": ["Without the coupling, neither edge is a threefold level that lies clear of the other bands, so no split-off energy is given.", "Spins at the valence edge: the band's two branches lie 36 meV apart. The edge lies 0.047 Å⁻¹ from Γ, where time reversal makes them meet, and 24 meV higher than the band there. The mean of the two branches is higher at the edge too, and without the coupling the edge already lies 0.06 Å⁻¹ from Γ. So it has been moved by something besides the splitting, and no linear coefficient describes it. Close to Γ the band's branches part by 2αk, with α of 0.84 eV Å across [0 0 1] and next to nothing along it, which doesn't count as the edge's.", "Spins at the conduction edge: the band's two branches lie within 1 meV of each other. Near Γ they part by 2αk, with a linear coefficient α of 0.29 eV Å across [0 0 1] and next to nothing along it. The spins circle round the point at right angles to k, in Rashba's pattern. Their component along any one axis makes up at most 50% of their squared length, with each direction of k weighted by its splitting squared. Rashba's pattern makes up 100% of the spins' squared length, with the same weights.", "The remaining notes are on the crystal's structure and ground state.", "At its size, the gap in r²SCAN is typically 20 to 40% too narrow, by our tests, and can be under half the real one."]}, "run_times": {"this_property": ["r²SCAN+SOC single point with band energies (5 atoms, 196 k-points, with a search for the band edges over many further k-points): 17 s on 16 vCPUs (Intel Xeon)."]}}